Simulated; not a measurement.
{"formula": "Rb2CoF4", "space_group": "I4/mmm", "property": "phonon spectrum", "method": {"name": "harmonic phonons by finite displacements in r²SCAN+U", "program": "The DFT code for the forces and phonopy 4.13 for the interpolation, with our own scripts for the force constants and sums", "known_error": "In our tests of r²SCAN on magnetic insulators, mostly with a U, the highest optical frequency at Γ, without any longitudinal shift, was typically 1% from the measured one and at worst 35% (17 crystals), and the entropy, which lacks the spins' part, up to 22% too low (4)."}, "notes": ["The force constants are from frozen waves at 10 distinct wavevectors, on a superlattice that is at least 11 Å across.", "Its magnetic state has less symmetry than its space group, as has any distortion that comes with it, which can split modes, and where it makes two kinds of one named point, the softer is listed.", "The LO–TO splitting is from Born charges and ε∞ found by perturbation theory with PBEsol+U, on the crystal as relaxed in PBEsol+U, with a U of 3.32 eV on Co, so the longitudinal modes and the highest frequency are less sure than the rest.", "The optical frequencies at Γ are without the shift of the longitudinal modes.", "The sums over the modes are given whether or not the crystal survives to each temperature, and leave out anharmonicity, thermal expansion and the spins' part.", "An instability between the calculated wavevectors could be missed, as could a weak one to a uniform strain.", "The Debye temperature is that of a Debye spectrum with the same mean frequency, and can lie far from the usual one, which rests on the sound waves.", "The dispersion's lines are in the reciprocal axes of the conventional cell, and run from Γ up to the wave that doubles the primitive cell. A point with * is interpolated, which is least sure for the lowest branches, and can make a real mode imaginary. At ζ = 0 the longitudinal modes have their shift for that direction. The moments make some equivalent directions unlike. Each line is only one of those, and its indices don't say which.", "Wavevectors q are in the reciprocal axes of the conventional cell.", "The remaining notes are on the crystal's structure and ground state.", "In our tests on five chlorides and bromides, the gap in r²SCAN with a U was up to 1.5 eV too narrow. We have tested no fluoride, whose gap may be several eV too narrow.", "r²SCAN+U can choose the wrong magnetic order, or give one to a crystal that really has none."], "caution": "Some of these results are doubtful; see the notes after them.", "values": {"has_imaginary_modes": false, "highest_frequency_cm-1": 480, "optical_frequencies_at_gamma_cm-1": [77, 79, 114, 118, 120, 133, 166, 168, 168, 181, 203, 217, 231, 271, 349, 362, 390, 396], "highest_longitudinal_frequency_at_gamma_cm-1": 451, "frequencies_at_zone_boundary_cm-1": {"q = (0, 0, 1)": [29, 29, 69, 71, 81, 110, 115, 119, 132, 166, 166, 169, 183, 203, 218, 231, 278, 374, 389, 396, 424], "q = (1/2, 0, 1/2)": [75, 78, 83, 83, 92, 111, 113, 133, 142, 171, 187, 192, 194, 203, 233, 251, 285, 302, 372, 391, 440], "q = (1/2, 1/2, 0)": [84, 88, 90, 98, 98, 99, 121, 127, 129, 163, 171, 173, 230, 231, 248, 261, 275, 280, 285, 365, 480]}, "dispersion_cm-1": {"(ζ, 0, 0)": {"ζ = 0": [0, 0, 0, 77, 79, 116, 120, 131, 133, 168, 168, 171, 183, 204, 224, 270, 277, 349, 362, 392, 446], "ζ = 1/4*": [41, 48, 78, 79, 85, 107, 113, 137, 152, 170, 172, 177, 190, 216, 218, 263, 277, 327, 362, 392, 446], "ζ = 1/2*": [75, 78, 80, 87, 92, 111, 114, 132, 142, 171, 186, 192, 194, 203, 233, 255, 275, 312, 369, 391, 440], "ζ = 3/4*": [55, 62, 72, 74, 103, 110, 114, 123, 153, 156, 167, 179, 191, 215, 218, 262, 270, 305, 390, 396, 444], "ζ = 1": [29, 29, 69, 71, 81, 110, 115, 119, 132, 166, 166, 169, 183, 203, 218, 231, 278, 374, 389, 396, 424]}, "(ζ, ζ, 0)": {"ζ = 0": [0, 0, 0, 77, 79, 114, 120, 131, 133, 168, 168, 176, 181, 203, 231, 268, 276, 349, 362, 396, 440], "ζ = 1/8*": [27, 35, 60, 81, 81, 109, 124, 135, 146, 158, 170, 182, 182, 210, 231, 265, 274, 335, 362, 384, 452], "ζ = 1/4*": [57, 61, 84, 90, 94, 103, 135, 142, 144, 166, 171, 171, 201, 221, 240, 254, 268, 313, 351, 364, 468], "ζ = 3/8*": [77, 81, 87, 94, 96, 106, 127, 131, 142, 165, 166, 173, 228, 230, 239, 259, 260, 294, 311, 365, 477], "ζ = 1/2": [84, 88, 90, 98, 98, 99, 121, 127, 129, 163, 171, 173, 230, 231, 248, 261, 275, 280, 285, 365, 480]}, "(0, 0, ζ)": {"ζ = 0": [0, 0, 0, 77, 79, 114, 118, 120, 161, 166, 168, 168, 181, 203, 218, 231, 278, 349, 389, 396, 437], "ζ = 1/4*": [10, 10, 26, 76, 78, 114, 118, 118, 158, 166, 168, 168, 182, 203, 218, 231, 278, 353, 389, 396, 436], "ζ = 1/2*": [19, 19, 50, 73, 75, 115, 115, 118, 149, 166, 167, 169, 182, 203, 218, 231, 278, 361, 389, 396, 432], "ζ = 3/4*": [26, 26, 70, 71, 72, 111, 115, 119, 139, 166, 166, 169, 183, 203, 218, 231, 278, 370, 389, 396, 427], "ζ = 1": [29, 29, 69, 71, 81, 110, 115, 119, 132, 166, 166, 169, 183, 203, 218, 231, 278, 374, 389, 396, 424]}}, "density_of_states": {"bin_width_cm-1": 25, "percent_of_modes": [0, 2, 5, 16, 8, 11, 11, 6, 6, 7, 5, 5, 3, 1, 4, 3, 0, 1, 3, 1]}, "mean_frequency_cm-1": 195, "mean_frequency_by_element_cm-1": {"Rb": 92, "Co": 221, "F": 239}, "debye_temperature_of_the_mean_frequency_K": 373, "widest_gap_cm-1": 0, "zero_point_energy_meV_per_atom": 36.2, "vibrational_free_energy_meV_per_atom": {"50 K": 36, "100 K": 32, "200 K": 14, "298 K": -14, "600 K": -141, "1000 K": -369}, "vibrational_entropy_J_per_K_mol_atoms": {"50 K": 3.3, "100 K": 10.6, "200 K": 22.9, "298 K": 31.6, "600 K": 48.2, "1000 K": 60.8}, "isochoric_heat_capacity_J_per_K_mol_atoms": {"50 K": 6.7, "100 K": 14.4, "200 K": 20.7, "298 K": 22.8, "600 K": 24.4, "1000 K": 24.7}, "isochoric_specific_heat_at_298_K_J_per_g_K": 0.522, "mean_on_site_force_constant_N_per_m": {"Rb": 48, "Co": 204, "F": 75}, "rms_displacement_along_one_axis_at_298_K_Å": {"Rb": 0.118, "Co": 0.088, "F": 0.121}, "rms_displacement_along_one_axis_at_0_K_Å": {"Rb": 0.049, "Co": 0.042, "F": 0.068}, "rms_displacement_by_axis_at_298_K_Å": {"Rb": {"c": 0.112, "perpendicular to c": 0.121}, "Co": {"c": 0.095, "perpendicular to c": 0.084}, "F": {"c": 0.118, "perpendicular to c": 0.122}}}, "structure": {"cell": {"a": 4.137, "c": 13.717}, "sites": [["Rb", "4e", 0, 0, 0.3539], ["Co", "2a", 0, 0, 0], ["F", "4c", 0, 0.5, 0], ["F", "4e", 0, 0, 0.148]], "relaxed_in": "r²SCAN+U (U = 2.3 eV on Co)", "starting_structure": "a calculated one from the Materials Project"}, "ground_state": {"method": "r²SCAN+U", "program": "dft", "energy_above_hull_meV_per_atom": 0, "magnetic_order": "antiferromagnetic"}, "notes_on_the_results": {"notes": ["The zone's boundary is listed only where a wave doubles the cell. The softest mode there has 53% of its kinetic energy on Rb, 26% on F and 21% on Co, and moves the atoms mostly perpendicular to c.", "The spectrum has no gap wider than 6 cm⁻¹.", "The forces are those of its calculated antiferromagnetic order at 0 K.", "Its d or f orbitals are ordered, and how its modes split depends on which of their states the search found."]}, "run_times": {"this_property": ["r²SCAN+U single point (14 atoms, 48 k-points, spin-polarised): 29 s on 4 vCPUs (AMD EPYC).", "r²SCAN+U single point, 92 runs (spin-polarised): from 9 s (14 atoms, 48 k-points) to 48 s (28 atoms, 24 k-points) on 16 vCPUs (AMD EPYC), summing to 36 min.", "PBEsol+U single point, 4 runs (14 atoms, spin-polarised): from 10 s to 13 s (both of those: 24 k-points, light settings) on 4 vCPUs (AMD EPYC), summing to 48 s.", "PBEsol+U search for the lowest filling of the orbitals, 2 runs (14 atoms, 18 k-points, spin-polarised, light settings): 13 to 65 s each on 4 vCPUs (AMD EPYC).", "PBEsol+U relaxation, 2 runs (14 atoms, spin-polarised): 16 s (36 k-points, 6 steps) and 24 s (200 k-points, 2 steps) on 16 vCPUs (AMD EPYC).", "PBEsol+U single point with band energies, 2 runs (14 atoms, 200 k-points, spin-polarised): 19 s (bands at 67 k-points) and 28 s (bands at 158 k-points) on 16 vCPUs (AMD EPYC).", "PBEsol+U DFPT permittivity and Born charges with their ground state (14 atoms, 36 k-points, further k-points of its own for the field's response, spin-polarised): 92 s on 16 vCPUs (AMD EPYC).", "phonopy, phonon spectrum and thermal properties from given force constants (7 atoms): 2 s on 4 vCPUs (AMD EPYC).", "phonopy, phonon density of states from given force constants (7 atoms): 2 s on 4 vCPUs (AMD EPYC).", "phonopy, phonon dispersion from given force constants (7 atoms): 1 s on 4 vCPUs (AMD EPYC).", "Together these used 11 vCPU-hours."]}}